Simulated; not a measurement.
{"formula": "ErCoGa", "space_group": "Pnma", "property": "plasma frequency and Fermi velocity", "method": {"name": "r²SCAN", "program": "Our DFT code and BoltzTraP2 26.3.1", "known_error": "In our tests on 28 metals, its plasma frequencies missed the measured ones by 13% in the median and were mostly too high, most of all in the magnets Fe and FeSn, at 1.7 and 2.6 times the measured."}, "notes": ["BoltzTraP2 interpolated the bands from 2013 irreducible k-points. The sums over the Fermi surface are at 300 K, without spin–orbit coupling. The plasma frequency is Drude's, unscreened. All electrons are taken to have one mean free path λ, which isn't calculated. Correlations that make electrons heavier are left out.", "These are the figures of the magnetic order that is given, and can change much with that order.", "The remaining notes are on the crystal's structure and ground state.", "Er is calculated as trivalent, with its 4f electrons held in the core, so their moment and levels are left out. Its PAW file is pslibrary's, regenerated with an added f projector that was set by agreement with VASP.", "r²SCAN puts the magnetic metals Cr, Fe and Co too low in energy beside many of their compounds, so one that has been made can seem unstable, most of all where that element is among its competing phases.", "r²SCAN can give a metal moments that are too large, or that the real one lacks, and can choose the wrong order."], "structure": {"cell": {"a": 7.095, "b": 4.377, "c": 6.77}, "sites": [["Er", "4c", 0.0209, 0.25, 0.1958], ["Co", "4c", 0.3451, 0.25, 0.9303], ["Ga", "4c", 0.1954, 0.25, 0.6047]], "relaxed_in": "r²SCAN", "starting_structure": "a measured one from the Crystallography Open Database"}, "values": {"plasma_frequency_eV": 2.43, "rms_fermi_velocity_1e5_m_per_s": 2.56, "resistivity_times_mean_free_path_1e-16_ohm_m2": 23.1, "lowest_plasma_frequency_eV": 1.84, "highest_plasma_frequency_eV": 2.94, "resistivity_times_mean_free_path_along_best_axis_1e-16_ohm_m2": 16.6, "resistivity_times_mean_free_path_along_worst_axis_1e-16_ohm_m2": 38.5}, "ground_state": {"method": "r²SCAN", "program": "our DFT code", "energy_above_hull_meV_per_atom": 14, "magnetic_order_without_4f_moments": "antiferromagnetic"}, "notes_on_the_results": {"notes": ["The plasma frequency is 2.94 eV along b, 2.39 along c and 1.84 along a, with a root mean square of 2.43. On their own k-mesh, these sums have 0.61 states per eV and atom at the Fermi level.", "The resistivity times λ is 16.6 × 10⁻¹⁶ Ω m² along b, 22.9 along c and 38.5 along a, with a harmonic mean of 23.1."]}, "run_times": {"this_property": ["Our DFT code, r²SCAN single point with band energies, 10 runs (12 atoms, 400 k-points, spin-polarised): from 47 s (bands at 275 k-points) to 1.7 min (bands at 671 k-points) on 16 vCPUs (AMD EPYC), summing to 11 min.", "BoltzTraP2, band interpolation and Boltzmann transport, 4 runs (12 atoms, 14 bands): from 4 s (104 irreducible k-points) to 25 s (2,013 irreducible k-points) on 4 vCPUs (Intel Xeon), summing to 40 s.", "Together these used 3.1 vCPU-hours."]}}